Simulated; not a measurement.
{"formula": "CrFeIr6", "space_group": "P-6m2", "property": "electric field gradients and quadrupole couplings", "method": {"name": "r²SCAN", "program": "dft", "known_error": "These runs use the DFT code's usual PAW data, as the ground state did."}, "notes": ["The gradients are for atoms at rest. Vzz is the tensor's principal value of largest size. A coupling is the size of eQVzz/h, for the isotope's tabulated quadrupole moment Q (Stone, IAEA, INDC(NDS)-0833, 2021). A site's number counts its element's sites in the structure's order.", "Spin–orbit coupling is left out, which can move the gradients at and beside Ir. In our tests it moved some heavy elements' by next to nothing, and Bi's in Bi₂Se₃ by over half.", "The remaining notes are on the crystal's structure and ground state.", "r²SCAN puts the magnetic metals Cr, Fe and Co too low in energy beside many of their compounds, so one that has been made can seem unstable, most of all where that element is among its competing phases.", "r²SCAN can give a metal moments that are too large, or that the real one lacks, and can choose the wrong order."], "caution": "Some of these results are doubtful; see the notes after them.", "values": {"sites": {"Cr": {"Vzz_1e21_V_per_m2": null}, "Fe": {"Vzz_1e21_V_per_m2": 1.2, "asymmetry": 0.6}, "Ir1": {"Vzz_1e21_V_per_m2": -2.9, "asymmetry": 0.2, "Vzz_axis": "at right angles to c", "isotope": "191Ir", "quadrupole_coupling_size_MHz": 57.1, "highest_NQR_line_MHz": 28.8}, "Ir2": {"Vzz_1e21_V_per_m2": -1.73, "asymmetry": 0.73, "isotope": "191Ir", "quadrupole_coupling_size_MHz": 34.0, "highest_NQR_line_MHz": 18.5}}}, "structure": {"cell": {"a": 5.419, "c": 4.316}, "sites": [["Cr", "1a", 0, 0, 0], ["Fe", "1d", "1/3", "2/3", 0.5], ["Ir", "3j", 0.4978, 0.5022, 0], ["Ir", "3k", 0.835, 0.165, 0.5]], "relaxed_in": "r²SCAN", "starting_structure": "a calculated one from the Open Quantum Materials Database"}, "ground_state": {"method": "r²SCAN", "program": "dft", "energy_above_hull_meV_per_atom": 43, "magnetic_order": "ferrimagnetic"}, "notes_on_the_results": {"notes": ["In 10²¹ V/m², Vzz comes out as −0.36 (asymmetry 0.67) at Cr. That isn't given as a value, since it changes much with the k-points.", "At Ir1, a coarser mesh of k-points changes the gradient by 24%.", "At Ir2, a coarser mesh of k-points changes the gradient by 16%.", "By Löwdin's projections in the DFT code, Ir1's d orbitals hold 7.91 electrons, and dxy + dx²−y² − (dxz + dyz)/2 − dz² is +0.01, with z along the axis of Vzz; Ir2's d orbitals hold 7.90 electrons, and dxy + dx²−y² − (dxz + dyz)/2 − dz² is +0.06, with z along the axis of Vzz. These counts move charge from anions to cations, so they compare only between sites with like neighbours, and to about 0.03 electron. A positive imbalance makes Vzz more positive, but uneven p orbitals, which aren't counted, often outweigh it.", "The gradient at Ir1 and Ir2 is less sure than the known error says.", "At Fe, a coarser mesh of k-points may change the gradient by up to a quarter, or by 0.04 × 10²¹ V/m² where it is small.", "The gradients are those of the magnetic state, whose order, uneven filling of the orbitals or slight distortion can give a site a gradient or an asymmetry that the structure's symmetry forbids. Where it makes a site's atoms differ, the largest is given. Vzz runs from −2.90 to −1.40 at Ir1, from −1.73 to +1.09 at Ir2, from −0.36 to +0.29 at Cr and from −1.09 to +1.20 at Fe. An NQR line leaves out the hyperfine field of that order, which would split it."]}, "run_times": {"this_property": ["r²SCAN single point with electric field gradients (32 atoms, 240 k-points, spin-polarised): 7.0 min on 16 vCPUs (Intel Xeon).", "r²SCAN single point with electric field gradients on a coarser k-mesh as a check (32 atoms, 128 k-points, spin-polarised): 4.1 min on 16 vCPUs (Intel Xeon).", "r²SCAN single point (32 atoms, 432 k-points, spin-polarised): 29 min on 16 vCPUs (AMD EPYC).", "Together these used 11 vCPU-hours."]}}